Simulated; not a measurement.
{"formula": "MgO", "space_group": "Fm-3m", "property": "point defect", "of": {"defect": "interstitial Au"}, "method": {"name": "HSE06 supercell at one k-point, with the atoms relaxed from where r²SCAN left them after a search in PBEsol, and corrected for its size, with r²SCAN's changes of energy in a larger supercell of 160 atoms", "program": "VASP 6.6.1, with our DFT code for the band gap and the permittivities, and pydefect 0.10.1 for the correction", "known_error": "Twelve levels of V to Ni in five semiconductors, none an oxide or halide, lay 0.2 eV too near the valence band on average and up to 0.75; those tests had no larger supercell, no relaxation in the hybrid and no 4d or 5d guest. This method failed a later check on impurities of many sorts, though it would have passed without the cases in Ge. It missed 11 of 52 measured levels, and we allowed at most a fifth. With each missed one put at a band edge, it was off by 17% of the gap on average, and a guess of mid-gap by 24%. That leaves out 54 more, which it hadn't settled or hadn't been run for. Of the 33 in hosts other than Ge it missed 2, and was off by 9%, against that guess's 24%."}, "notes": ["Charges from +3 to −1 were calculated, in a supercell of 78 atoms whose images lie 9.9 Å apart. There, at one mean-value k-point, away from Γ, VASP relaxed twelve defect structures with PBEsol, and then, with r²SCAN, the best at each charge that the defect held. A relaxation stops, often at its first step in the second functional, once it is predicted to gain under 4 meV more in the first or 8 meV in the second, and that gain is counted. One that runs out of steps may have up to 50 meV left. The size correction (after Kumagai and Oba) uses a static permittivity of 9.8.", "No charge more positive than +3 was calculated, though it may reach one, so a level may be missing. Each charge's spin was chosen at a k-point that splits degenerate levels, and in PBEsol unless another came close there, so a higher one may be the true one. Only its likeliest places were calculated, so a lower one may have been missed. Only the nearest neighbours are listed, so longer bonds may be left out.", "Spin–orbit coupling is left out, though it is strong in the 5d shell of Au, so any level or spin that involves that shell is less sure.", "The remaining notes are on the crystal's structure and ground state.", "The gap in r²SCAN is typically 20 to 30% too narrow, by our tests."], "caution": "Some of these results are doubtful; see the notes after them.", "structure": {"cell": {"a": 4.204}, "sites": [["Mg", "4a", 0, 0, 0], ["O", "4b", 0.5, 0.5, 0.5]], "relaxed_in": "r²SCAN", "starting_structure": "a measured one from the Crystallography Open Database"}, "values": {"host_band_gap_eV": 6.54, "stable_charges": [3, 2, 1, 0, -1], "further_charges_may_be_stable": true, "transition_levels": [{"charges": "+3/+2", "above_valence_band_eV": 0.86, "below_conduction_band_eV": 5.69}, {"charges": "+2/+1", "above_valence_band_eV": 0.9, "below_conduction_band_eV": 5.64}, {"charges": "+1/0", "above_valence_band_eV": 5.2, "below_conduction_band_eV": 1.34}, {"charges": "0/-1", "above_valence_band_eV": 5.42, "below_conduction_band_eV": 1.13}], "capture_of_a_carrier": {"charge_before": 0, "captures": "hole", "zero_phonon_line_eV": 5.2, "relaxation_energy_eV": null, "mean_phonon_energy_meV": null, "huang_rhys_factor": null, "classical_barrier_to_nonradiative_capture_eV": null, "emission_peak_if_radiative_eV": null, "emission_width_at_300_K_eV": null}}, "ground_state": {"method": "r²SCAN", "program": "our DFT code", "energy_above_hull_meV_per_atom": 0, "magnetic_order": "none"}, "notes_on_the_results": {"notes": ["VASP then relaxed the perfect cell and five of the defect's structures in HSE06, on the same lattice. The perfect cell's atoms hardly moved. The valence-band top is the perfect cell's highest level, moved by r²SCAN's step from its k-point to the true top, and the gap of 6.5 eV is HSE06's by our DFT code.", "With r²SCAN, VASP also relaxed the states that are stable or nearly so in a larger supercell, of 160 atoms whose images lie 12.6 Å apart, and corrected them likewise. That changed their energies by −0.40 eV at +3, −0.28 eV at +2, −0.18 eV at +1, −0.16 eV at 0 and −0.14 eV at −1. HSE06 wasn't run in that cell, and its energies at those charges are given the same changes. A still larger cell might move a level by up to as much again, either way.", "As the Fermi level rises through the gap, the defect's charge goes from +3 to +2, then +1, then 0, then −1. (+3/+2) lies 0.86 eV above the valence-band top and 5.69 eV below the conduction-band bottom. (+2/+1) lies 0.90 eV above the valence-band top and 5.64 eV below the conduction-band bottom. (+1/0) lies 5.20 eV above the valence-band top and 1.34 eV below the conduction-band bottom. (0/−1) lies 5.42 eV above the valence-band top and 1.13 eV below the conduction-band bottom.", "Counting from the valence-band top, the study from r²SCAN's energies, in the same gap, has (+3/+2) at 0.83 eV; (+2/+1) at 1.13 eV; (+1/0) at 5.19 eV; (0/−1) at 5.38 eV.", "At a charge of +3, it has 4 O at 1.90 to 2.06 Å and 2 Mg at 2.28 Å, and 2 Mg atoms have moved 0.8 Å away from it. At a charge of +2, with one unpaired electron and 57% of the atoms' spin on one Au and one O, it has 2 O at 1.92 Å and 2 Mg at 2.24 Å, and 2 Mg atoms have moved 0.7 to 0.8 Å away from it. At a charge of +1, it has 2 O at 1.94 Å and 2 Mg at 2.24 Å, and 2 Mg atoms have moved 0.7 to 0.8 Å away from it. At a charge of 0, with one unpaired electron and 78% of the atoms' spin on one Au and four O, it has 4 O at 2.23 Å and 4 Mg at 2.30 Å. At a charge of −1, it has 4 Mg at 2.28 Å and 4 O at 2.33 Å.", "The defect's own relaxation in HSE06 gained 0.04 eV at +3, 0.03 eV at +2, 0.02 eV at +1, 0.01 eV at 0 and 0.01 eV at −1.", "At a charge of 0 the defect can capture a hole from the valence-band top, which frees 5.20 eV. The energy that the atoms then give to phonons is too sensitive to the small forces that were left on the initial structure, so it isn't given, and nor is what follows from it. Any error in HSE06's gap passes into these energies. Transitions within Au's own d or f shells weren't calculated. In our one test, HSE06 put the emission of C in GaN 0.6 eV too low.", "Where Au has a partly filled d or f shell, its levels are less sure, since its starting structures and spins come from semilocal functionals, and a hybrid too can misplace such a shell. At a charge of −1, besides the usual starting structures, one of the structures began with this Au in the void that it takes at a charge of +1. No such starting structure gave a lower state that holds its charge.", "The charges +2 and 0 are stable by 0.11 eV at most, which is within this method's error, so they may not all be stable. HSE06 often makes so wide a gap too narrow, by a few tenths of an eV or, in the widest, by over 2 eV, so levels may lie further from one edge or both than is given, and one just inside the true gap may be missed.", "The functionals r²SCAN, HSE06 and DD-RSH-CAM agree that this defect can turn positive (a donor level) or negative (an acceptor level), but not on its charges: in r²SCAN and HSE06 it is stable at a charge of +3, +2, +1, 0 and −1; in DD-RSH-CAM at +3, +1, 0 and −1. A level counts here however deep it is, and needn't dope the crystal. Further charges may be stable in each. Of the levels that can be compared, (+1/0) differs most: r²SCAN, HSE06 and DD-RSH-CAM put it 79%, 80% and 76% of the way up their gaps, and differ by 4% of the gap. These results aren't independent: each hybrid starts from r²SCAN's structures and spins and tries no other charge, and r²SCAN takes HSE06's band edges.", "The remaining notes are on the crystal's structure and ground state.", "Learned potentials relaxed some other structures of this formula and put them higher, and DFT didn't calculate them, so one may still be lower."]}, "run_times": {"this_property": ["Our DFT code, r²SCAN single point (2 atoms, 8×8×8 k-mesh): 4 s on 4 vCPUs (Intel Xeon).", "Our DFT code, HSE06 single point (2 atoms, 7×7×7 k-mesh): 2 s on 16 vCPUs (Intel Xeon).", "Our DFT code, r²SCAN single point with band energies (2 atoms, 10×10×10 k-mesh, bands at 4 k-points): 6 s on 4 vCPUs (Intel Xeon).", "Our DFT code, r²SCAN DFPT Γ-point phonons, permittivity and Born charges with their ground state (2 atoms, 8×8×8 k-mesh, further k-points of its own for the field's response): 7 s on 4 vCPUs (Intel Xeon).", "pydefect, finite-size charge corrections, 23 runs: 2 to 4 s each on 4 vCPUs, summing to 52 s.", "Its runs, timed or not, include those on the perfect crystal, and the semilocal search for the defect's structures."]}}